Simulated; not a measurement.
{"formula": "Bi2Cu2InO4Se2", "space_group": "I4/mmm", "property": "electric field gradients and quadrupole couplings", "method": {"name": "r²SCAN+rVV10", "program": "dft", "known_error": "In our tests on 74 crystals, 83 quadrupole couplings of various elements lay typically 10% from the measured ones, and within 25% four times in five, though small ones can be far off."}, "notes": ["The gradients are for atoms at rest. Vzz is the tensor's principal value of largest size. A coupling is the size of eQVzz/h, for the isotope's tabulated quadrupole moment Q (Stone, IAEA, INDC(NDS)-0833, 2021, and for Bi arXiv:2503.19488). The gradients are calculated with harder PAW data than usual, which can change the gradients at elements other than Bi by about a tenth.", "Spin–orbit coupling is left out, which can move the gradients at and beside Bi and In. In our tests it moved some heavy elements' by next to nothing, and Bi's in Bi₂Se₃ by over half.", "The remaining notes are on the crystal's structure and ground state.", "r²SCAN binds monovalent Cu in oxides too weakly against divalent Cu and the metal, by about 0.1 eV for each Cu atom in our test against measurement. So it makes Cu₂O unstable against CuO and Cu, though the real one is stable."], "caution": "Some of these results are doubtful; see the notes after them.", "structure": {"cell": {"a": 3.802, "c": 24.587}, "sites": [["Bi", "4e", 0, 0, 0.4003], ["Cu", "4d", 0, 0.5, 0.25], ["In", "2a", 0, 0, 0], ["O", "8g", 0, 0.5, 0.0534], ["Se", "4e", 0, 0, 0.1881]], "relaxed_in": "r²SCAN+rVV10", "starting_structure": "a calculated one from the Alexandria database"}, "values": {"sites": {"Bi": {"Vzz_1e21_V_per_m2": -27.3, "asymmetry": 0.0, "Vzz_axis": "along c", "isotope": "209Bi", "quadrupole_coupling_size_MHz": 278, "highest_NQR_line_MHz": 46.4}, "Cu": {"Vzz_1e21_V_per_m2": 1.89, "asymmetry": 0.0, "isotope": "63Cu", "quadrupole_coupling_size_MHz": 10.0, "highest_NQR_line_MHz": 5.02}, "In": {"Vzz_1e21_V_per_m2": -0.52, "asymmetry": 0.0, "isotope": "115In", "quadrupole_coupling_size_MHz": 9.73, "highest_NQR_line_MHz": 1.62}, "O": {"Vzz_1e21_V_per_m2": -3.53, "asymmetry": 0.88, "isotope": "17O", "quadrupole_coupling_size_MHz": 2.19, "highest_NQR_line_MHz": 0.589}, "Se": {"Vzz_1e21_V_per_m2": -4.72, "asymmetry": 0.0}}}, "ground_state": {"method": "r²SCAN+rVV10", "program": "dft", "energy_above_hull_meV_per_atom": 1, "magnetic_order": "none"}, "notes_on_the_results": {"notes": ["By Löwdin's projections, Bi's p orbital along the axis of Vzz holds 0.70 electrons, and the two across it 0.56 each on average. These counts move charge from anions to cations, so they compare only between sites with like neighbours, and to about 0.03 electron. In our tests an imbalance of under 0.2 electron followed the gradient poorly.", "At Cu, In, O and Se, a coarser mesh of k-points may change the gradient by up to a quarter, or by 0.04 × 10²¹ V/m² where it is small.", "Where the asymmetry is near 1, Vzz's sign and axis say little.", "The remaining notes are on the crystal's structure and ground state.", "The ground state's Fermi level lies about 0.3 eV below a gap of about 0.8 eV, with 1 hole between them for every 11 atoms."]}, "run_times": {"this_property": ["r²SCAN+rVV10 single point with electric field gradients (11 atoms, 1,152 k-points, 800 eV cutoff): 35 s on 16 vCPUs (AMD EPYC).", "r²SCAN+rVV10 single point with electric field gradients (11 atoms, 484 k-points, 800 eV cutoff): 58 s on 4 vCPUs (AMD EPYC).", "r²SCAN+rVV10 single point (11 atoms, 484 k-points): 37 s on 4 vCPUs (AMD EPYC).", "Together these used 16 vCPU-minutes."]}}